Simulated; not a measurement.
{"formula": "Sn3SeS2", "space_group": "P-3m1", "property": "electric field gradients and quadrupole couplings", "method": {"name": "r²SCAN+rVV10", "program": "dft", "known_error": "These runs use's own PAW data, which differ from the ground state's."}, "notes": ["The gradients are for atoms at rest. Vzz is the tensor's principal value of largest size. A coupling is the size of eQVzz/h, for the isotope's tabulated quadrupole moment Q (Stone, IAEA, INDC(NDS)-0833, 2021). A site's number counts its element's sites in the structure's order.", "Spin–orbit coupling is left out, which can move the gradients at and beside Sn. In our tests it moved some heavy elements' by next to nothing, and Bi's in Bi₂Se₃ by over half.", "The remaining notes are on the crystal's structure and ground state.", "The ground state's two gaps alone don't show whether spin–orbit coupling has inverted the bands."], "caution": "Some of these results are doubtful; see the notes after them.", "structure": {"cell": {"a": 4.134, "c": 10.132}, "sites": [["Sn", "1a", 0, 0, 0], ["Sn", "2d", "1/3", "2/3", 0.3244], ["Se", "1b", 0, 0, 0.5], ["S", "2d", "1/3", "2/3", 0.8379]], "relaxed_in": "r²SCAN+rVV10", "starting_structure": "a calculated one from the Open Quantum Materials Database"}, "values": {"sites": {"Sn1": {"Vzz_1e21_V_per_m2": null}, "Sn2": {"Vzz_1e21_V_per_m2": null}, "Se": {"Vzz_1e21_V_per_m2": 3.29, "asymmetry": 0.0}, "S": {"Vzz_1e21_V_per_m2": -0.69, "asymmetry": 0.0, "Vzz_axis": "along c", "isotope": "33S", "quadrupole_coupling_size_MHz": 1.16, "highest_NQR_line_MHz": 0.582}}}, "ground_state": {"method": "r²SCAN+rVV10", "program": "dft", "energy_above_hull_meV_per_atom": 77, "magnetic_order": "none"}, "notes_on_the_results": {"notes": ["In 10²¹ V/m², Vzz comes out as +0.17 (asymmetry 0.00) at Sn1 and −0.17 (asymmetry 0.00) at Sn2. That isn't given as a value, since it changes much with the k-points.", "By Löwdin's projections in the DFT code, S's p orbital along the axis of Vzz holds 1.54 electrons, and the two across it 1.53 each on average. These counts move charge from anions to cations, so they compare only between sites with like neighbours, and to about 0.03 electron. In our tests an imbalance of under 0.2 electron followed the gradient poorly.", "At Se, a coarser mesh of k-points may change the gradient by up to a quarter, or by 0.04 × 10²¹ V/m² where it is small.", "The remaining notes are on the crystal's structure and ground state.", "The ground state's bands, in r²SCAN+rVV10, touch or overlap only slightly, and that functional can close a real gap."]}, "run_times": {"this_property": ["r²SCAN+rVV10 single point with electric field gradients (6 atoms, 3,087 k-points): 28 s on 4 vCPUs (AMD EPYC).", "r²SCAN+rVV10 single point with electric field gradients on a coarser k-mesh as a check (6 atoms, 1,125 k-points): 14 s on 4 vCPUs (Intel Xeon).", "r²SCAN+rVV10 single point (6 atoms, 243 k-points): 10 s on 4 vCPUs (AMD EPYC).", "Together these used 3.5 vCPU-minutes."]}}